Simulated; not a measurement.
{"defect": "Mg in place of Hf", "place": "3.2 Å from the electrode's outer plane at interface 1, in the monoclinic HfO₂", "stack": "monoclinic HfO₂(010) between TiN(001) electrodes", "series": ["Mg in place of the oxide's cation, in a stack of monoclinic HfO₂(010) between TiN(001) electrodes, by its depth", "Impurities in place of the oxide's cation at interface 1, in a stack of monoclinic HfO₂(010) between TiN(001) electrodes, by the element", "Mg in place of the oxide's cation at the interface, for monoclinic HfO₂ between electrodes, by the electrode"], "model": "The clean cell has 288 atoms and an area of 107 Å², with sides of 10.6 and 10.7 Å. It repeats the electrode and the oxide with no vacuum, so it's a shorted capacitor with two interfaces, whose outer planes of metal are 21.5 Å apart. The electrode is 5 atomic planes of rock-salt TiN(001). It's strained by +2.5% and −3.0% in the plane, to fit the oxide, which has r²SCAN's lattice. The oxide has its exact formula, with no further oxygen for the electrode. From interface 1 to 2, its planes of 8 cations have 12, 12, 16, 16, 16, 16, 13 and 11 O atoms before, between and after them. The electrode has drawn O outwards, so that the oxide's outer layers are rebuilt and have O vacancies of their own. The learned potential PET-MAD annealed its faces from 2200 K, with springs that kept the electrode whole and the layers from mixing. r²SCAN took the lowest of 3 such stacks, tried 14 local disturbances on it (none of the last round lowered it by over 0.06 eV), and relaxed its atoms and period. It is one model, and a real interface has many structures. ", "method": "Plane-wave PAW DFT, with waves that fade out about a cutoff of 510 eV and end at 561, a shifted 2×2×1 k-mesh and 0.2 eV of Gaussian smearing, extrapolated to none. The meta-GGA r²SCAN relaxed all the atoms. The screened hybrid HSE06, the meta-GGA LAK and the GGA PBEsol are single points on its structures. Each functional's last run had a search for lower electronic states, and a free spin unless a note says otherwise. A hybrid gives the oxide the widest gap of these, and is the least suited to the metal. The learned potential PET-MAD relaxed 12 starts at this site. r²SCAN relaxed 3 of the resulting forms. Before r²SCAN's lowest form was chosen, another learned potential relaxed 64 distortions of the best so far, which gave no new form to try. The lattice is the clean stack's. Every formation energy includes r²SCAN's step to a 4×4×1 mesh, which is +0.00 eV. The oxide's band edges are its bulk's in the same functional, lined up by the potential at its inner atoms. The cell is neutral, so any charge on the defect comes from the electrodes, whose Fermi level sets it. Every value is for this cell's 9.4 × 10¹³ defects per cm², with no correction to a lone defect. Inside the oxide that density favours smaller charges, lowers a positive defect's levels and raises a negative one's. No value has vibrations or temperature.", "known_errors": "Against 10 measured barriers for electrons, in stacks with stoichiometric interfaces, HSE06 was 1.34 eV off on average (42% of their size), mostly too low. That failed our check, as it did no better between like cases than predicting no change. Against 8 measured barriers for electrons, in stacks with oxidised interfaces, HSE06 was 0.80 eV off on average (25% of their size), mostly too low. That failed our check, as it did no better between like cases than predicting no change. A defect's shift of the barrier had the measured sign in 9 of 9 cases in HSE06, as a median over sites, though 7 of those medians were under 0.1 eV. No formation energy or size of a shift was checked. Where this model's barriers differ from a real gate's, a defect inside the oxide can take another charge there, and its energy differs by about its charge times that. In r²SCAN, doubling the cell's area (at one k-point) lowered the formation energies of charged defects inside the oxide by 0.07 to 0.21 eV in HfO₂ (four cases, averaging 3.5% of their mean size) and by 0.4 to 0.5 eV in SiO₂ (three, 23%). It moved two in amorphous Al₂O₃ by −0.1 and +0.7 eV, the second of which had rebuilt the small cell's glass, and two at an interface by up to 0.06 eV. A harder search, from other random starts, agreed within 0.02 eV in 22 of 23 sampled cases, and lowered one O vacancy in a glass by 1.4 eV (23%). Both used only PET-MAD. Further starts from another learned potential lowered 5 of 50 cases by over 0.1 eV, by a median of 0.4 eV (19%) and up to 4.8, and the method says whether this case had those. No search annealed, so a lower form can still be missed, above all in a glass.", "notes": ["The clean oxide has filled states of its own in its gap, 0.6 eV under the Fermi level in r²SCAN."], "conventions": "A formation energy exchanges atoms with hcp Mg and hcp Hf. A solid element has its r²SCAN structure and no spin, and a hybrid's energy for a metal is a doubtful zero. Edges and peaks count from the Fermi level, and the near atoms' places from the defect, with z rising through the oxide from interface 1 to 2. The barrier runs from the Fermi level to the oxide's conduction edge. The bands' shift fades towards a far electrode because the two are shorted. The barrier's shift follows that of the bands back to the nearer interface, and a positive one raises the electrode's effective work function. A peak is one in the density of Kohn–Sham states on the oxide's atoms near the defect, between −5 and +2.8 eV, and isn't a charge transition level. An orbital of both spins that lay wholly on those atoms would count as two states.", "the_site_in_the_clean_stack_in_r²SCAN": [{"atom": "Hf136", "bonds_angstrom": ["O 1.96", "O 2.08", "O 2.11", "O 2.16", "O 2.21", "O 2.25", "O 2.78"], "bader_charge": 2.73}], "formation_energy_eV": {"HSE06": 1.03, "r²SCAN": 1.08, "PBEsol": 1.32}, "shift_of_that_barrier_eV": {"HSE06": 0.44, "LAK": 0.41, "r²SCAN": 0.39, "PBEsol": 0.34}, "agreement_of_the_functionals": {"formation_energy": "the same sign in all, with a spread of 0.49 eV, or 46% of its mean size", "shift_of_the_barrier": "the same sign in all, with a spread of 0.10 eV, or 25% of its mean size"}, "relaxed_structure": {"r²SCAN": {"bonds_angstrom": {"Mg289": {"O128": 1.92, "O140": 2.04, "O141": 2.05, "O151": 2.06, "O123": 2.38}}, "new_bonds_between_host_atoms_angstrom": {"O140–Hf158": 2.24}, "largest_move_of_a_host_atom_angstrom": {"within 5 Å": 0.63, "beyond": 0.14}, "near_atoms_angstrom": {"Mg289": [0.0, 0.0, 0.0], "O128": [-0.12, -1.48, -1.22], "O140": [-1.45, 0.31, 1.4], "O141": [0.98, 1.39, 1.14], "O151": [0.93, -1.28, 1.32], "O123": [2.07, 0.41, -1.09], "O146": [-1.84, 1.41, -1.07], "Hf155": [2.18, 0.04, 2.23], "O126": [2.9, -1.13], "Hf158": [-0.51, 2.01, 2.53], "Hf129": [2.4, 2.25, -0.28], "N102": [0.3, 0.73, -3.23], "Ti114": [-0.03, -1.31, -3.17], "Hf132": [-0.43, -3.36], "Hf134": [-1.22, 3.36, -0.75], "Ti113": [2.31, 0.27, -2.9], "O138": [-1.28, 3.3, 1.23]}}}, "other_minima_without_the_electronic_search": {"r²SCAN": [{"eV_higher": 0.14, "bonded_to": "five O"}]}, "electrons": {"HSE06": {"oxide_edges_nearest_the_defect_in_the_clean_stack_eV": {"valence": -4.67}, "those_edges_as_the_layer_of_defects_shifts_them_eV": {"valence": -4.38, "conduction": 1.3}, "peaks_that_it_adds_in_that_gap": "none found", "bader_electrons_gained_by_the_electrode": -0.92, "bader_charges": {"Mg289": 1.77, "O128": -1.37, "O140": -1.4, "O141": -1.42, "O151": -1.39, "O123": -1.29}, "their_changes_from_the_clean_stack": {"O128": -0.04, "O140": -0.06, "O141": -0.04, "O151": -0.04, "O123": 0.06}, "spin_on_the_near_atoms_muB": 0.0, "shift_of_the_oxide's_bands_eV_by_distance_from_that_interface": {"6 Å": 0.28, "9 Å": 0.31, "11 Å": 0.24, "14 Å": 0.18, "17 Å": 0.12}}, "LAK": {"oxide_edges_nearest_the_defect_in_the_clean_stack_eV": {"valence": -3.98}, "those_edges_as_the_layer_of_defects_shifts_them_eV": {"valence": -3.71, "conduction": 1.1}, "peaks_that_it_adds_in_that_gap": "none found", "bader_electrons_gained_by_the_electrode": -0.92, "bader_charges": {"Mg289": 1.77, "O128": -1.37, "O140": -1.4, "O141": -1.43, "O151": -1.39, "O123": -1.28}, "their_changes_from_the_clean_stack": {"O128": -0.04, "O140": -0.06, "O141": -0.04, "O151": -0.04, "O123": 0.06}, "spin_on_the_near_atoms_muB": 0.0, "shift_of_the_oxide's_bands_eV_by_distance_from_that_interface": {"6 Å": 0.25, "9 Å": 0.28, "11 Å": 0.22, "14 Å": 0.17, "17 Å": 0.11}}, "r²SCAN": {"oxide_edges_nearest_the_defect_in_the_clean_stack_eV": {"valence": -3.81}, "those_edges_as_the_layer_of_defects_shifts_them_eV": {"valence": -3.56, "conduction": 1.03}, "peaks_that_it_adds_in_that_gap": "none found", "bader_electrons_gained_by_the_electrode": -0.88, "bader_charges": {"Mg289": 1.77, "O128": -1.35, "O140": -1.38, "O141": -1.41, "O151": -1.37, "O123": -1.26}, "their_changes_from_the_clean_stack": {"O128": -0.04, "O140": -0.06, "O141": -0.04, "O151": -0.04, "O123": 0.06}, "spin_on_the_near_atoms_muB": 0.0, "shift_of_the_oxide's_bands_eV_by_distance_from_that_interface": {"6 Å": 0.24, "9 Å": 0.27, "11 Å": 0.21, "14 Å": 0.16, "17 Å": 0.1}}, "PBEsol": {"oxide_edges_nearest_the_defect_in_the_clean_stack_eV": {"valence": -3.33}, "those_edges_as_the_layer_of_defects_shifts_them_eV": {"valence": -3.12, "conduction": 0.86}, "peaks_that_it_adds_in_that_gap": "none found", "bader_electrons_gained_by_the_electrode": -0.81, "bader_charges": {"Mg289": 1.75, "O128": -1.29, "O140": -1.32, "O141": -1.35, "O151": -1.32, "O123": -1.2}, "their_changes_from_the_clean_stack": {"O128": -0.04, "O140": -0.07, "O141": -0.05, "O151": -0.05, "O123": 0.06}, "spin_on_the_near_atoms_muB": 0.0, "shift_of_the_oxide's_bands_eV_by_distance_from_that_interface": {"6 Å": 0.21, "9 Å": 0.23, "11 Å": 0.18, "14 Å": 0.13, "17 Å": 0.08}}}, "run_times": ["search of the defect's forms with the learned potential PET-MAD (288 atoms): 258 s on 16 vCPUs (AMD EPYC).", "relaxation with r²SCAN, 4 runs (288 atoms): 193 to 1,008 s each on 16 vCPUs (AMD EPYC, Intel Xeon, Intel Xeon 6975P-C).", "single point with r²SCAN, 4 runs (288 atoms): 371 to 2,792 s each on 32 vCPUs (AMD EPYC, AMD EPYC 9755, Intel Xeon).", "relaxations with a learned potential, and not DFT (288 atoms): 7 s on one shared H100.", "single point with HSE06 (288 atoms): 215 s on one H200.", "run in the DFT code that needed a larger machine (288 atoms): 3,681 s on 60 vCPUs (AMD EPYC).", "single point with HSE06 (288 atoms): 271 s on one H100.", "single point with LAK, 2 runs (288 atoms): 1,003 to 2,805 s each on 32 vCPUs (AMD EPYC 9755, Intel Xeon).", "single point with PBEsol, 2 runs (288 atoms): 452 to 1,143 s each on 32 vCPUs (AMD EPYC, Intel Xeon)."]}